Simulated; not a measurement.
{"series": "Ni(Me-amd)* → Ni* + Me-amd* (Me-amd is N,N'-dimethylacetamidinate, C4H9N2) on NiSi₂(111)", "what_changes": "the layer that covers the face", "about": "These values are gathered from the members' own records, and the series may have further members that aren't given here. A pair of members is compared in the methods that have both. The methods disagree on it if two put it in opposite orders, each by more than any stated margin, and it's otherwise too close to tell if one is within that margin. Signs are counted likewise. A percentage is null where the mean size is within the margin. Agreement between methods doesn't show that they're right.", "quantities": [{"quantity": "the top above the reactants, in eV", "methods_and_checks": ["Plane-wave PAW DFT. rev-vdW-DF2 made the structures and vibrations, from starts that learned potentials proposed, and r²SCAN+rVV10, optB88-vdW and RPBE are single points on those structures. optB88-vdW is close kin to rev-vdW-DF2, so their agreement shows little. RPBE has no dispersion, so it binds large fragments too weakly, to the slab and to each other. A star marks what is adsorbed. Energies are electronic, with no zero-point energy unless they say so. PET-MAD ran with D3 dispersion. A covered cell keeps its whole layer, and no barrier to getting through that is counted. Against 15 barriers of small molecules on Ru, Rh, Ir and NiAl, derived from measurements (three are those of functionals that match molecular beams, one of them RPBE), the mean absolute error was 0.41 eV (46% of the mean size) in rev-vdW-DF2, 0.50 (55%) in r²SCAN+rVV10, 0.35 (39%) in optB88-vdW and 0.16 (18%) in RPBE. On average rev-vdW-DF2 put the 7 from the gas 0.56 eV (77%) too low, the 5 splittings on the surface 0.29 eV (31%) too low and the 3 recombinations 0.28 eV (22%) too high. In rev-vdW-DF2, 29 differences between them of over 0.2 eV (0.87 on average) were 58% off, and 86% had the right sign. So rev-vdW-DF2 missed our pass mark (0.2 eV and 25%, with differences under 50% off and 85% right in sign). RPBE met it. Trends between faces are barely tested. No measured case had a halogen, a precursor or a large ligand, or was on Mo or a silicide. That check is of clean faces. Among spectators only two values were checked, water's binding among O on Ru and CO's barrier to burning among O on Rh (with 0.44 of a layer, against the measured 0.5), and the mean absolute error was 0.18 eV (20% of the mean size) in rev-vdW-DF2, 0.33 (37%) in r²SCAN+rVV10, 0.18 (21%) in optB88-vdW and 0.27 (30%) in RPBE. These are too few for a pass."], "members": [{"member": "none", "rev-vdW-DF2": 1.28, "r²SCAN+rVV10": 1.33, "optB88-vdW": 1.25, "RPBE": 1.29}, {"member": "CH3*, 6 in the cell, or 5.2 a nm²", "note": "Its own record lists doubts.", "rev-vdW-DF2": 1.46, "r²SCAN+rVV10": 1.64, "optB88-vdW": 1.41, "RPBE": 1.55}, {"member": "Cl*, 6 in the cell, or 5.2 a nm²", "note": "Its own record lists doubts.", "rev-vdW-DF2": 1.54, "r²SCAN+rVV10": 1.72, "optB88-vdW": 1.5, "RPBE": 1.7}, {"member": "Ni*, 18 in the cell, or 15.6 a nm²", "note": "Its own record lists doubts.", "rev-vdW-DF2": 0.48, "r²SCAN+rVV10": 0.62, "optB88-vdW": 0.45, "RPBE": 0.62}, {"member": "Si*, 18 in the cell, or 15.6 a nm²", "note": "Its own record lists doubts. ", "rev-vdW-DF2": 0.64, "r²SCAN+rVV10": 0.74, "optB88-vdW": 0.64, "RPBE": 0.75}], "agreement": {"margin": 0.05, "all methods but RPBE": {"on_each_member's_sign": {"agree": 5, "disagree": 0}, "on_each_pair's_order": {"agree": 10, "disagree": 0}}, "all methods": {"on_each_member's_sign": {"agree": 5, "disagree": 0}, "on_each_pair's_order": {"agree": 10, "disagree": 0}}, "r²SCAN+rVV10 against rev-vdW-DF2": {"on_each_member's_sign": {"agree": 5, "disagree": 0}, "on_each_pair's_order": {"agree": 10, "disagree": 0}, "mean_difference": 0.13, "mean_absolute_difference_as_percent_of_the_mean_size": 12.0, "mean_absolute_difference_in_changes_between_members_as_percent_of_their_mean_size": 11.6}, "optB88-vdW against rev-vdW-DF2": {"on_each_member's_sign": {"agree": 5, "disagree": 0}, "on_each_pair's_order": {"agree": 10, "disagree": 0}, "mean_difference": -0.03, "mean_absolute_difference_as_percent_of_the_mean_size": 2.8, "mean_absolute_difference_in_changes_between_members_as_percent_of_their_mean_size": 3.7}, "RPBE against rev-vdW-DF2": {"on_each_member's_sign": {"agree": 5, "disagree": 0}, "on_each_pair's_order": {"agree": 10, "disagree": 0}, "mean_difference": 0.102, "mean_absolute_difference_as_percent_of_the_mean_size": 9.4, "mean_absolute_difference_in_changes_between_members_as_percent_of_their_mean_size": 11.9}}}]}